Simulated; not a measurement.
{"formula": "Ca3P2", "space_group": "C2/m", "property": "effective masses", "method": {"name": "r²SCAN+rVV10 without spin–orbit coupling or phonons, as the bare bands' conductivity masses, averaged over each edge's carriers at 300 K", "program": "The DFT code and BoltzTraP2 26.3.1", "known_error": "In our tests against HSE06 with spin–orbit coupling, r²SCAN's mean masses were 8% off for the electrons of 12 semiconductors and 13% off for the holes of nine, which were mostly too light."}, "notes": ["A carrier's mass is the harmonic mean over directions.", "The distance to the next band is the least at one k-point, among the states within 0.1 eV of the edge.", "Coordinates of k are in the reciprocal axes of the conventional cell.", "The remaining notes are on the crystal's structure and ground state.", "The gap in r²SCAN+rVV10 is typically 20 to 30% too narrow, by our tests."], "structure": {"cell": {"a": 16.991, "b": 4.459, "c": 10.763, "beta": 98.31}, "sites": [["Ca", "2a", 0, 0, 0], ["Ca", "4i", 0.0278, 0, 0.6596], ["Ca", "4i", 0.2945, 0, 0.3728], ["Ca", "4i", 0.3265, 0, 0.0271], ["Ca", "4i", 0.3705, 0, 0.712], ["P", "4i", 0.1395, 0, 0.4831], ["P", "4i", 0.182, 0, 0.1369], ["P", "4i", 0.4666, 0, 0.186]], "relaxed_in": "r²SCAN+rVV10", "starting_structure": "a calculated one from the Open Quantum Materials Database"}, "values": {"electron_mass_mₑ": 1.6, "electron_masses_by_direction_mₑ": {"along b": 1.0, "at 4° from a": 1.5, "at 4° from the normal to the ab plane": 5.7}, "electron_density_of_states_mass_mₑ": 3.6, "effective_density_of_conduction_states_at_300_K_per_cm3": 1.7e+20, "conduction_bottom_at": "zone-boundary point k = (0.5, 0.5, −0.5)", "distance_to_the_next_conduction_band_eV": 0.02, "hole_mass_mₑ": 1.5, "hole_masses_by_direction_mₑ": {"at 15° from [10−1]": 0.61, "along b": 5.0, "at 11° from [101]": 7.1}, "hole_density_of_states_mass_mₑ": 3.8, "effective_density_of_valence_states_at_300_K_per_cm3": 1.8e+20, "valence_top_at": "Γ", "distance_to_the_next_valence_band_eV": 0.08}, "ground_state": {"method": "r²SCAN+rVV10", "program": "dft", "energy_above_hull_meV_per_atom": 0, "magnetic_order": "none"}, "run_times": {"this_property": ["r²SCAN+rVV10 single point with band energies, 6 runs (15 atoms, 30 k-points): from 9 s (bands at 43 k-points) to 25 s (bands at 320 k-points) on 16 vCPUs (AMD EPYC), summing to 1.7 min.", "r²SCAN+rVV10 single point with band energies (15 atoms, 30 k-points, bands at 1 k-point): 6 s on 4 vCPUs (AMD EPYC).", "BoltzTraP2, band interpolation and Boltzmann transport (15 atoms, 11 bands, 588 irreducible k-points): 22 s on 4 vCPUs (AMD EPYC).", "Together these used 29 vCPU-minutes."]}}